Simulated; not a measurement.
{"property": "formation energy and charge levels of a defect in a 2D semiconductor or insulator", "host": "monolayer MoS₂ (2H)", "formula": "MoS2", "defect": "Se on a site of S", "symbol": "Se_S", "series": ["Atoms on a site of S, in monolayer MoS₂, with what is put in changing", "Monolayers with Se on the site of an anion, with the host changing", "Se_S in monolayer MoS₂, with the biaxial strain changing"], "method": "Plane-wave PAW DFT in our DFT code, on a free-standing monolayer that repeats only in its plane, with no symmetry and no vibrations. r²SCAN+rVV10 made 48 rough relaxations in a cell of 48 sites at one k-point, from different sites, remade bonds, random moves and net spins, and from the lowest neutral shapes among 120 relaxations in the learned potential PET-MAD and in another. r²SCAN+rVV10 relaxed the lowest few at each charge in the main cell of 108 sites at Γ, and HSE06, which has no dispersion here, relaxed the lowest few of those, and each charge's shape at the next. r²SCAN+rVV10 also tried HSE06's lowest. rev-vdW-DF2 relaxed only r²SCAN+rVV10's lowest, or failing that HSE06's. Each of these three functionals has its own lattice, which is held. Forces were brought under 0.025 eV/Å. The charges from −2 to +2 were tried. The screened hybrid is a single point on HSE06's structure. It is r²SCAN with a share of exact exchange that follows the sheet's calculated screening, from 6% at short range to 100% at long range. Spin–orbit coupling is only in the values that name it, which are single points with any moment along the normal. Each listed charge's lowest state in the main cell was tested by our DFT code's search for lower electronic states. A charged cell is corrected to a lone defect by our own form of the dielectric-slab correction (after Komsa and others, Phys. Rev. X 4, 031044), with r²SCAN+rVV10's static polarisabilities and the far atoms' potentials.", "lab_check_and_known_error": "This kind missed its lab check for levels, sites and ionisation energies, and passed it for the type of doping. The levels were measured by tunnelling in Mo and W dichalcogenides on substrates, while these sheets are free, and are themselves uncertain by 0.1 to 0.35 eV. With spin–orbit shifts added, HSE06's one-electron levels missed 21 measured depths by 0.30 eV on average (14% of the gap, against a mark of 10%), mostly by being shallower, and ordered 87% of clearly different pairs rightly. Its charge transition levels missed 12 by 0.29 eV (15%), the screened hybrid's by 0.27 (14%), and both ordered only 55% rightly. HSE06 had the measured type of doping in 24 of 26 cases, and the site, shape or spin in 10 of 14, some of them measured on thicker crystals, and two hosts' ionisation energies missed by 3% on average. Before doubtful measurements were set aside those were 25 of 29, 10 of 15 and, for three hosts, 6%. No formation energy was checked against a measurement. In r²SCAN+rVV10, and mostly in Mo and W dichalcogenides, a cell about twice as large moved formation energies and levels by 0.02 eV on average (under 1% of the mean energy or gap), though a shallow carrier's can move by 0.2. In that functional VASP repeated 49 formation energies to 0.02 eV on average (0.7% of their mean size), and 99 levels to under 0.01 eV (0.3% of the gap). In 59 cases from across this kind, a search with three times the starts found an HSE06 state that was over 0.1 eV lower (4% of a typical gap) at 10 of 195 charges, by up to 0.85 eV, though at none in a Mo or W dichalcogenide.", "definitions": "A defect counts as named while its guests stay near their sites and no other atom leaves its own by most of a bond. Other defects of the same atoms, such as swaps, weren't searched in full. Charge transition levels are thermodynamic, between the lowest shapes and spins found at each charge, and include the weakly screened energy of charging a sheet in vacuum. Of the band gaps, only the screened hybrid's and G₀W₀'s have that energy too, so a level just beyond another method's edge (a negative depth) can be inside a free sheet's gap. The screened hybrid's depths can be a few tenths of an eV too large, as its gap is mostly wider than G₀W₀'s and lacks spin–orbit coupling. A substrate or a dielectric would narrow the gap, and make donors and acceptors shallower. A carrier spreads over the cell if its mean weight on the outer half of the atoms is over 60% of that on all. A charge that is only such a carrier isn't counted, and a method that doesn't hold a charge has no value for its levels. A defect that is positive at mid-gap acts as a donor, and one that is negative as an acceptor, while a neutral one may still be a deep trap. There two charges are given where a level lies within 0.1 eV, and a neutral defect's spread carrier counts as given up. The screening length is 2π times the in-plane polarisability. One-electron levels are Kohn–Sham eigenvalues above that method's valence band, aligned by the far atoms with no charge correction. They're among the ten bands on either side of the last filled one, less those that spread over the cell. Without spin or spin–orbit coupling each holds two electrons. HSE06's solid reservoirs have r²SCAN+rVV10's cells, which are scaled to its own minimum unless they hold layers, chains or molecules. In a limit that is rich in one of the host's elements, the monolayer sets the other's, and no further compound is considered. A method in which the monolayer is unstable against its elements has no such limits. Heights count from the bent sheet, and nearest atoms are in Å from the defect's middle, with z along the normal. Moments are Hirshfeld's. A small v is a vacancy.", "notes": ["At the charge +2, r²SCAN+rVV10 didn't hold a further hole at the defect.", "At the charge +1, r²SCAN+rVV10 didn't hold a further hole at the defect.", "At the charge -1, r²SCAN+rVV10 didn't hold a further electron at the defect.", "At the charge -2, r²SCAN+rVV10 didn't hold a further electron at the defect."], "host_values": {"lattice_constants_Å": {"HSE06": [3.15], "r²SCAN+rVV10": [3.172], "rev-vdW-DF2": [3.17]}, "bonds_in_HSE06_Å": {"Mo–S": [2.39]}, "band_gap_eV": {"HSE06": 2.22, "screened hybrid": 2.75, "r²SCAN+rVV10": 1.77, "rev-vdW-DF2": 1.73, "r²SCAN+rVV10 with spin–orbit coupling": 1.73, "G₀W₀ from r²SCAN, on HSE06's structure": 2.49}, "valence_band_from_the_vacuum_eV": {"HSE06": -6.38, "screened hybrid": -6.66, "r²SCAN+rVV10": -6.16, "rev-vdW-DF2": -6.16, "r²SCAN+rVV10 with spin–orbit coupling": -6.12}, "static_screening_length_in_r²SCAN+rVV10_Å": 42.2, "formation_energy_eV_per_formula_unit": {"HSE06": -2.92, "r²SCAN+rVV10": -2.78, "rev-vdW-DF2": -2.68}}, "formation_energy_when_neutral_eV": {"from solid Se (P3_121) and α-S": {"HSE06": 0.31, "r²SCAN+rVV10": 0.36, "rev-vdW-DF2": 0.41}, "on the two limits": "They are lower bounds, since a guest's own compounds with the host's elements may form first, which can raise them by several eV.", "Mo-rich, with Se from solid Se (P3_121)": {"HSE06": -1.15, "r²SCAN+rVV10": -1.02, "rev-vdW-DF2": -0.93}, "S-rich, with Se from solid Se (P3_121)": {"HSE06": 0.31, "r²SCAN+rVV10": 0.36, "rev-vdW-DF2": 0.41}}, "charge_with_the_Fermi_level_at_mid_gap": {"HSE06": "0", "screened hybrid": "0", "r²SCAN+rVV10": "0", "rev-vdW-DF2": "0"}, "charges_stable_within_the_gap": {"HSE06": [0], "screened hybrid": [0]}, "charge_transition_levels": [], "agreement_of_the_methods": "HSE06, r²SCAN+rVV10 and rev-vdW-DF2 agree on the sign of the formation energy from the elements, and span 0.10 eV, or 24% of the largest. HSE06, screened hybrid, r²SCAN+rVV10 and rev-vdW-DF2 agree on its charge at mid-gap.", "states": [{"charge": 0, "method": "HSE06", "net_spin_μB": 0, "structure": "One Se lies 0.17 Å outwards from a site of S, with 3 Mo at 2.51 Å.", "Bader_charges_e": ["Se -0.45"], "one_electron_levels_in_the_gap_eV": {"HSE06": [], "r²SCAN+rVV10 with spin–orbit coupling": []}, "nearest_atoms": ["Se 0.00 0.00 1.75", "Mo 0.00 -1.84 0.04", "Mo -1.59 0.92 0.04", "Mo 1.59 0.92 0.04", "S 0.00 0.00 -1.48", "S 1.59 -2.75 1.57", "S 3.17 0.00 1.57", "S -1.59 2.75 1.57", "S 1.59 2.75 1.57", "S -3.17 0.00 1.57", "S -1.59 -2.75 1.57"]}], "run_times": ["r²SCAN+rVV10 single point in our DFT code (48 atoms): 16 s on 4 vCPUs (AMD EPYC).", "r²SCAN+rVV10 rough relaxations of the search, up to eight in turn, in our DFT code, 14 runs (48 atoms): 18 to 455 s each on 4 vCPUs (AMD EPYC, Intel Xeon).", "relaxations with a learned potential, and not DFT (48 atoms): 4 s on one shared H100.", "relaxations with the learned potential PET-MAD, and not DFT (48 atoms): 48 s on 16 vCPUs (Intel Xeon).", "r²SCAN+rVV10 single point in our DFT code, 3 runs (108 atoms): 25 to 38 s each on 16 vCPUs (AMD EPYC).", "r²SCAN+rVV10 relaxation in our DFT code, 7 runs (108 atoms): 28 to 295 s each on 16 vCPUs (AMD EPYC, Intel Xeon).", "HSE06 single point in our DFT code (108 atoms): 13 s on one H200.", "HSE06 relaxation in our DFT code (108 atoms): 100 s on 16 vCPUs (AMD EPYC).", "HSE06 search for a lower electronic state in our DFT code (108 atoms): 46 s on one H200.", "r²SCAN+rVV10 search for a lower electronic state in our DFT code (108 atoms): 181 s on 16 vCPUs (AMD EPYC).", "screened hybrid single point in our DFT code (108 atoms): 22 s on one H200.", "screened hybrid single point with a search for a lower electronic state in our DFT code (108 atoms): 34 s on one H200.", "rev-vdW-DF2 single point in our DFT code (108 atoms): 21 s on 16 vCPUs (AMD EPYC).", "rev-vdW-DF2 relaxation with a search for a lower electronic state in our DFT code (108 atoms): 36 s on 16 vCPUs (AMD EPYC).", "r²SCAN+rVV10 spin–orbit single point in our DFT code (108 atoms): 10 s on one H200.", "r²SCAN+rVV10 spin–orbit single point with a search for a lower electronic state in our DFT code (108 atoms): 20 s on one H200."]}